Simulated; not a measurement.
{"formula": "BaCu3V2O8(OH)2", "space_group": "C2/m", "property": "magnetic ground state among collinear orders", "method": {"name": "r²SCAN", "program": "dft", "known_error": "On insulators without a U in our tests, it told rightly whether a magnet has a net moment or is an antiferromagnet in 124 of 135, missed measured ordered moments by 0.4 μB on average, and gave an order to 9 of 22 that really have none. Its competing phases and elements may have used one too. Put on one zero, their energies agreed within 0.13 meV per atom in nine of ten, but about one magnetic run in fifty ended in another state."}, "notes": ["The moments are spins alone, and a site's is that within a sphere whose radius is about 0.4 of its atom's shortest bond.", "A label such as Cu1 counts that element's sites, in the structure's order."], "caution": "Some of these results are doubtful; see the notes after them.", "structure": {"cell": {"a": 10.162, "b": 5.954, "c": 7.878, "beta": 118.54}, "sites": [["Ba", "2a", 0, 0, 0], ["Cu", "2c", 0, 0, 0.5], ["Cu", "4f", 0.25, 0.25, 0.5], ["V", "4i", 0.4212, 0, 0.2308], ["O", "4i", 0.2108, 0, 0.623], ["O", "4i", 0.2845, 0, 0.2949], ["O", "4i", 0.3402, 0, 0.9891], ["O", "8j", 0.0299, 0.255, 0.3184], ["H", "4i", 0.2631, 0, 0.7695]], "relaxed_in": "r²SCAN", "starting_structure": "a measured one from the Crystallography Open Database"}, "values": {"magnetic_order": "antiferromagnetic", "kind_of_order_is_decided_in_this_method": true, "net_moment_μB_per_formula_unit": 0.0, "site_moments_μB": {"Cu1": [0.68, -0.68], "Cu2": [0.67, -0.67], "O1": [0.03, -0.03], "O4": [0.07, -0.07, 0.02, -0.02]}, "list_of_orders": [{"order": "the ground state's order (spins opposed in half of the Cu1–Cu2 pairs at 2.94 Å, none of the Cu2–Cu2 pairs at 5.08 Å and none at 7.06 Å)", "energy_meV_per_magnetic_atom": -11.7}, {"order": "spins opposed in half of the Cu1–Cu2 pairs at 2.94 Å, none of the Cu2–Cu2 pairs at 5.08 Å and all at 7.06 Å", "energy_meV_per_magnetic_atom": -11.7}, {"order": "spins opposed in half of the Cu1–Cu2 pairs at 2.94 Å, all of the Cu2–Cu2 pairs at 5.08 Å and all at 7.06 Å", "energy_meV_per_magnetic_atom": -7.4}, {"order": "parallel spins", "energy_meV_per_magnetic_atom": 0}, {"order": "spins opposed in all of the Cu1–Cu2 pairs at 2.94 Å, none of the Cu2–Cu2 pairs at 5.08 Å and all at 7.06 Å", "energy_meV_per_magnetic_atom": 5.4}]}, "ground_state": {"method": "r²SCAN", "program": "dft", "energy_above_hull_meV_per_atom": 0}, "notes_on_the_results": {"notes": ["By their coarse meshes of k-points, the list's energies can be several meV off.", "Spins are opposed in half of the Cu1–Cu2 pairs at 2.94 Å and in all of the Cu2–Cu2 pairs at 2.98 Å. The spins form (010) layers 1.5 Å apart, two up and two down.", "This is the lowest state found from 12 collinear starts. The list's distances and energies, per Cu, are from rougher runs with fewer k-points, on the structure relaxed from parallel spins. With the two compared states relaxed and with the full k-points, this state lies 13.1 meV per Cu below parallel spins. The list leaves out further states, from −5.7 up.", "In its magnetic order, a distortion shifts atoms by up to 0.07 Å, which is averaged out in the structure that is given.", "Without a U, the gap in r²SCAN of a compound with moments on an open d shell can be several times too narrow."]}}